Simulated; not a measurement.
{"formula": "HoMnO3", "space_group": "P6_3cm", "property": "refractive index and optical absorption", "method": {"name": "r²SCAN+U by independent particles, moved to HSE06's gap, without excitons, local fields, phonons or spin–orbit coupling", "program": "our DFT code", "known_error": "We have no test on magnets or with 4f electrons held in the core, and in our tests on 54 other crystals with direct gaps over 1.2 eV, it missed the refractive index measured below the gap by 3% on average."}, "notes": ["The onsets share the error of HSE06's gap. In our tests on 44 magnetic insulators of 3d metals, HSE06 missed the measured gap, mostly an edge of absorption, by 0.7 eV on average, and was usually too wide.", "The remaining notes are on the crystal's structure and ground state.", "Ho is calculated as trivalent, with its 4f electrons held in the core, so their moment and levels are left out. Its PAW file is pslibrary's, regenerated with an added f projector that was set by agreement with VASP.", "In our tests on oxides, the gap in r²SCAN with a U missed measured ones by 0.5 eV on average, and was about as often too wide as too narrow.", "r²SCAN+U can choose the wrong magnetic order, or give one to a crystal that really has none."], "caution": "Some of these results are doubtful; see the notes after them.", "values": {"refractive_index_at_long_wavelengths": 2.08, "electronic_permittivity": 4.32, "refractive_index_at_589_nm": 2.18, "refractive_index_at_589_nm_by_polarisation": {"across c": 2.16, "along c": 2.21}, "birefringence_at_long_wavelengths": 0.098, "birefringence_at_589_nm": 0.059, "abbe_number": null, "onset_of_direct_absorption_at_1_per_μm_eV": 2.63, "onset_above_band_gap_eV": 0.01, "onset_of_direct_absorption_at_10_per_μm_eV": 4.0, "direct_absorption_at_589_nm_per_μm": 0, "efficiency_of_an_ideal_solar_cell_0.5_μm_thick_by_direct_absorption_percent": 10.0}, "structure": {"cell": {"a": 6.103, "c": 11.412}, "sites": [["Ho", "2a", 0, 0, 0], ["Ho", "4b", "1/3", "2/3", 0.0455], ["Mn", "6c", 0.3336, 0, 0.2759], ["O", "2a", 0, 0, 0.3001], ["O", "4b", "1/3", "2/3", 0.2553], ["O", "6c", 0.3054, 0, 0.1122], ["O", "6c", 0.3606, 0, 0.4394]], "relaxed_in": "r²SCAN+U (U = 1.7 eV on Mn)", "starting_structure": "a measured one from the Crystallography Open Database"}, "ground_state": {"method": "r²SCAN+U", "program": "our DFT code", "energy_above_hull_meV_per_atom": 0, "magnetic_order_without_4f_moments": "ferrimagnetic", "kind_of_order_is_decided_in_this_method": false}, "notes_on_the_results": {"notes": ["Every transition is moved up by 1.30 eV, which makes the least direct gap 2.62 eV, as in HSE06. That is also its band gap.", "The transition across r²SCAN+U's least direct gap, at Γ, is weak: its Kane energy 2|p|²/m is 0.39 eV, as a mean over polarisations (0.58 across c and 0.00 along c). No transition at that point up to 3.0 eV higher has a mean Kane energy of 1 eV.", "Some polarisation reaches 1 per μm at 2.62 eV, and at 3.53 eV all of them do, a spread of 0.91 eV. By axis, it is first reached at 2.62 eV across c and 3.53 eV along c.", "Up to 10 eV, the mean ε₂, smoothed by 0.1 eV, has peaks of 1.2 at 2.9 eV, 1.9 at 4.2 eV and 3.9 at 7.3 eV.", "The mean index rises by 0.1549 from 656 to 486 nm, for an Abbe number of 7.6, which doesn't count, since the crystal absorbs at or near those wavelengths.", "Sunlight (AM1.5G) offers 4.8 mA/cm² above the band gap of 2.62 eV, of which a film 500 nm thick on a mirror, with no reflection at its front, absorbs 4.7. With only the radiative loss of a perfect absorber with that gap, a film's efficiency would be 10.0%.", "In a magnet one shift for all transitions is crude, and those within an ion's own shell, which colour many such crystals, are missing. Its magnetic order, with its orbitals, has less symmetry than the given structure, and so adds to any difference between polarisations. Domains, or warmth, would average that part out. The 4f electrons of Ho are held in the core, so every transition from or to them is missing, and the real crystal can absorb light below these onsets.", "The order of its spins splits polarisations that the given structure makes alike, so the spread of the onsets is unsure, and the birefringence may owe something to that order.", "The remaining notes are on the crystal's structure and ground state.", "The magnetic order is undecided, since the lowest states are too close to rank with confidence.", "The gap depends on the order: in r²SCAN+U and on the same k-points, another state, with opposed spins and no net moment, has a gap that is 0.06 eV wider."]}, "run_times": {"this_property": ["Our DFT code, HSE06 single point with band energies (30 atoms, 24 k-points, bands at 3 k-points, spin-polarised): 10 min on 16 vCPUs (AMD EPYC).", "Our DFT code, r²SCAN+U single point with independent-particle optics (30 atoms, 320 k-points, 279 bands, k·p interpolation between the k-points, spin-polarised): 6.3 min on 16 vCPUs (AMD EPYC).", "Our DFT code, r²SCAN+U single point with independent-particle optics (30 atoms, 320 k-points, 1 k-point for the optics, 98 empty bands, spin-polarised): 4.1 min on 16 vCPUs (AMD EPYC).", "Together these used 5.6 vCPU-hours."]}}